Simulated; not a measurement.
{"formula": "La2Cu2O2SeS", "space_group": "P4mm", "property": "Raman spectrum", "method": {"name": "harmonic modes at Γ, from force constants, Born charges and Raman tensors by perturbation theory in r²SCAN, with Placzek's formula for a powder's areas at 532 nm and 300 K, off resonance", "program": "The DFT code, with our own scripts for the modes, their symmetries and their areas", "known_error": "In our tests on 40 insulators, half of 110 measured Raman lines were met within 1.4%, and nine in ten within 7%; the line of largest area was the one that is measured strongest in 8 of 10 crystals (whose spectra we took from memory), and no efficiency was set against a measured one."}, "notes": ["Strongest means of largest area. Widths aren't calculated, and a narrow line may stand taller.", "Only a few kinds of bond are examined in naming a mode's motion, so it may also stretch others.", "Copper's filled 3d levels lie too high in r²SCAN, which often makes the gap far too narrow, so the electrons' response may be several times too large.", "Stability away from Γ wasn't calculated.", "The remaining notes are on the crystal's structure and ground state.", "r²SCAN binds monovalent Cu in oxides too weakly against divalent Cu and the metal, by about 0.1 eV for each Cu atom in our test against measurement. So it makes Cu₂O unstable against CuO and Cu, though the real one is stable.", "r²SCAN puts Cu's and Ag's filled d levels too high, so such a compound's gap is typically 0.6 to 1.1 eV too narrow, and can close."], "caution": "Some of these results are doubtful; see the notes after them.", "structure": {"cell": {"a": 4.017, "c": 8.691}, "sites": [["La", "1a", 0, 0, 0], ["La", "1b", 0.5, 0.5, 0.2883], ["Cu", "2c", 0.5, 0, 0.6621], ["O", "2c", 0.5, 0, 0.1439], ["Se", "1a", 0, 0, 0.485], ["S", "1b", 0.5, 0.5, 0.8097]], "relaxed_in": "r²SCAN", "starting_structure": "a calculated one from the Materials Project"}, "values": {"lines_allowed_by_symmetry": 14, "strongest_line_cm-1": 53, "strongest_line_percent_of_area": 51, "strongest_line_efficiency_1e-9_per_cm_per_sr": 2000, "total_efficiency_1e-9_per_cm_per_sr": 3900, "lines": [{"frequency_cm-1": 53, "symmetry": "E", "area_percent_of_strongest": 100, "kinetic_energy_and_motion": "Cu 79%"}, {"frequency_cm-1": 63, "symmetry": "E", "area_percent_of_strongest": 2, "kinetic_energy_and_motion": "Cu 54%, La 35%"}, {"frequency_cm-1": 95, "symmetry": "B1", "area_percent_of_strongest": 31, "kinetic_energy_and_motion": "Cu 100%"}, {"frequency_cm-1": 96, "symmetry": "A1", "area_percent_of_strongest": "<1", "kinetic_energy_and_motion": "La 41%, Cu 39%"}, {"frequency_cm-1": 113, "symmetry": "E", "area_percent_of_strongest": "<1", "kinetic_energy_and_motion": "La 52%, Se 29%, Cu 15%"}, {"frequency_cm-1": 125, "symmetry": "E", "area_percent_of_strongest": "<1", "kinetic_energy_and_motion": "La 51%, Se 33%"}, {"frequency_cm-1": 143, "symmetry": "A1", "area_percent_of_strongest": "<1", "kinetic_energy_and_motion": "Se 54%, Cu 36%"}, {"frequency_cm-1": 197, "symmetry": "A1", "area_percent_of_strongest": 4, "kinetic_energy_and_motion": "La 87%"}, {"frequency_cm-1": 207, "symmetry": "E", "area_percent_of_strongest": 6, "kinetic_energy_and_motion": "S 72%, Cu 18%; stretches Cu–S"}, {"frequency_cm-1": 242, "symmetry": "A1", "area_percent_of_strongest": 11, "kinetic_energy_and_motion": "S 70%, Se 16%; stretches Cu–S"}, {"frequency_cm-1": 303, "symmetry": "B1", "area_percent_of_strongest": 22, "kinetic_energy_and_motion": "O 100%; stretches La–O"}, {"frequency_cm-1": 308, "symmetry": "E", "area_percent_of_strongest": "<1", "kinetic_energy_and_motion": "O 91%; stretches La–O"}, {"frequency_cm-1": 448, "symmetry": "E", "area_percent_of_strongest": 17, "kinetic_energy_and_motion": "O 100%; stretches La–O"}, {"frequency_cm-1": 456, "symmetry": "A1", "area_percent_of_strongest": "<1", "kinetic_energy_and_motion": "O 90%; stretches La–O"}], "optical_modes_by_where_symmetry_allows_them": {"Raman": "2B1", "Raman and infrared": "5A1 + 7E"}, "mean_electronic_permittivity": 6.89}, "ground_state": {"method": "r²SCAN", "program": "dft", "energy_above_hull_meV_per_atom": 1, "magnetic_order": "none"}, "notes_on_the_results": {"notes": ["With a least direct gap of only 1.88 eV in r²SCAN, the Raman strengths are rough, and in our test a gap of 1.2 eV gave ZnO the wrong strongest line. They grow fast as a gap narrows, so any error in the gap shows in them, and a laser of 2.33 eV that is near the real gap, or above it, gives other strengths, by resonance.", "Polar modes are given at their transverse frequencies, with only the Raman area that is scattered within about 15 cm⁻¹ of those. Their longitudinal and oblique waves scatter at other frequencies, up to 551 cm⁻¹, and are left out of the lines, the total and the shares."]}, "run_times": {"this_property": ["r²SCAN DFPT Γ-point phonons, permittivity and Born charges with their ground state (8 atoms, 100 k-points, further k-points of its own for the field's response): 37 s on 16 vCPUs (AMD EPYC).", "r²SCAN DFPT Raman tensors and χ⁽²⁾ with their ground state (8 atoms, 108 k-points, 500-point k-mesh for the density and further k-points of its own for the field's response): 93 s on 16 vCPUs (AMD EPYC).", "Together these used 35 vCPU-minutes."]}}